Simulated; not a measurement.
{"step": "SiH2I* → SiH2* + I*", "face": "NbSi₂(10-12)", "about": "Part of a network of reactions for the thermal atomic layer deposition of NbSi2 on itself. The slab was cut from the crystal at rev-vdW-DF2's lattice (a = 4.810, c = 6.607 Å), and is 7.6 Å thick, with its lowest 52% of atoms held and Si outermost. In rev-vdW-DF2 it had the lowest surface energy, by only 1 to 3%, of 24 endings of 6 low-index faces that aren't polar, each in its smallest cell, at chemical potentials midway between those of the film's equilibria with its two neighbouring solids. In rev-vdW-DF2's tests of this slab with Cl, CO and an adatom, a finer k-mesh than the energies' moved an energy of adsorption by up to 0.006 eV (0.5%), a wider cell (where the site was the same) by 0.01 eV (1.0%), and more held layers by 0.03 eV (2.5%), where the percentages are of those energies' mean size.", "method": "Plane-wave PAW DFT in our DFT code. rev-vdW-DF2 made the structures and vibrations, from starts that learned potentials proposed, and r²SCAN+rVV10, optB88-vdW and RPBE are single points on those structures. optB88-vdW is close kin to rev-vdW-DF2, so their agreement shows little, and RPBE has no dispersion, so it binds large fragments too weakly. A star marks what is adsorbed. Each fragment is alone in its cell on a clean face, where a film that grows is crowded and rough. Energies are electronic, with no zero-point energy unless they say so. The slab is Nb27Si60, with its lowest 45 atoms held, in a cell of 1.53 nm² by 25 Å, with a dipole correction. Its k-mesh is 2×2 shifted for structures and 3×3 shifted for energies, which are extrapolated from a Gaussian smearing of 0.2 eV. Each energy had a search for lower electronic states. rev-vdW-DF2's also tested for a magnet, and the other methods have spin only where it found one. Wavenumbers are with the slab held still, so by the reduced mass the stretch of a bond to one of its atoms is too low, by up to about half where that atom is much the lighter. Reactants and products are each at their lowest found, and apart, from runs that aren't among those timed here. Atoms count as bonded within 1.22 times the sum of their covalent radii plus 0.1 Å, and hollows of different stacking aren't told apart.", "search": "The learned potential PET-MAD began 18 scans and 40 guesses with the bonds half made, and refined the lowest, which it also tried at 24 other places. Another learned potential climbed from 32 copies of the lowest tops. DFT tried 1 of the lowest paths, and a lower one may exist. Moves between sites and conformers are taken to be faster than the step. One calculator jumped between all these structures, which is the likely cause of any warning on its trajectory's energy.", "known_errors": ["Against 15 barriers of small molecules on Ru, Rh, Ir and NiAl, derived from measurements (three are those of functionals that match molecular beams, one of them RPBE), the mean absolute error was 0.41 eV (46% of the mean size) in rev-vdW-DF2, 0.50 (55%) in r²SCAN+rVV10, 0.35 (39%) in optB88-vdW and 0.16 (18%) in RPBE. On average rev-vdW-DF2 put the 7 from the gas 0.56 eV (77%) too low, the 5 splittings on the surface 0.29 eV (31%) too low and the 3 recombinations 0.28 eV (22%) too high. In rev-vdW-DF2, 29 differences between them of over 0.2 eV (0.87 on average) were 58% off, and 86% had the right sign. So rev-vdW-DF2 missed our pass mark (0.2 eV and 25%, with differences under 50% off and 85% right in sign). RPBE met it. Trends between faces are barely tested. No measured case had a halogen, a precursor or a large ligand, or was on Mo or a silicide.", "A random 162 steps were searched again on PET-MAD alone, about three times as hard and from another seed. In rev-vdW-DF2 its top was over 0.1 eV lower (about 14% of a typical barrier) in 24, and that much higher in 11. Only 10 of the lower ones were converged saddles that lead to the products, and those were at most 0.5 eV lower.", "As a test of the program alone, VASP made r²SCAN+rVV10 single points on the same structures for 1099 steps of smaller fragments without spin. Its barriers differed from our DFT code's by a mean 0.004 eV (0.6% of their mean size), and by at most 0.03."], "outcome": "The top is a saddle that was converged on DFT's forces, with a negative curvature along its mode. DFT relaxations from its two sides gave the structures before and after it. Those could stop at 0.05 eV/Å, so either may be a shelf and no true minimum. The Si–I distance is already 3.24 Å in the minimum before this saddle, as such a bond is stretched in the reactant too.", "top_above_the_reactants_eV": {"rev-vdW-DF2": 0.0, "r²SCAN+rVV10": -0.01, "optB88-vdW": 0.0, "RPBE": 0.0, "range": "0.01 eV, of values near zero (0.01 eV without RPBE)"}, "reaction_energy_eV": {"rev-vdW-DF2": -0.51, "r²SCAN+rVV10": -0.59, "optB88-vdW": -0.49, "RPBE": -0.51, "range": "0.10 eV, 19% of their mean size (0.10 eV without RPBE)", "signs": "agree"}, "rates": {"about": "By transition-state theory, at kT/h over the highest in free energy of the top and the two sides, with no tunnelling, diffusion or count of equivalent paths. Where two fragments meet, a constant is per site, and is to be multiplied by both coverages. The adsorbate's atoms vibrate harmonically on a rigid slab, with imaginary modes and those under 50 cm⁻¹ raised to that, which understates the entropy of what is loosely bound.", "°C": [200, 300, 400], "forward": {"rev-vdW-DF2_zero_point_change_to_the_top_eV": 0.0, "rev-vdW-DF2_prefactor_over_the_top_at_300_°C_per_s": "1.4e+12", "log10_rate_constant_per_s": {"rev-vdW-DF2": [12.2, 12.2, 12.2], "r²SCAN+rVV10": [12.2, 12.2, 12.2], "optB88-vdW": [12.2, 12.2, 12.2], "RPBE": [12.2, 12.2, 12.2], "range": [0.0, 0.0, 0.0], "range_without_RPBE": [0.0, 0.0, 0.0]}}, "backward": {"rev-vdW-DF2_zero_point_change_to_the_top_eV": 0.0, "rev-vdW-DF2_prefactor_over_the_top_at_300_°C_per_s": "1.8e+12", "log10_rate_constant_per_s": {"rev-vdW-DF2": [6.9, 7.8, 8.5], "r²SCAN+rVV10": [6.1, 7.2, 7.9], "optB88-vdW": [7.1, 8.0, 8.6], "RPBE": [6.8, 7.8, 8.4], "range": [1.0, 0.8, 0.7], "range_without_RPBE": [1.0, 0.8, 0.7]}}}, "in_rev-vdW-DF2": {"apart": {"SiH2I*": "Si to 2 Nb and 2 Si; H to 1 Nb; I to 1 Nb and 1 Si", "I*": "I to 1 Nb and 1 Si", "SiH2*": "Si to 2 Nb and 2 Si; H to 1 Nb"}, "along_the_path": {"before": {"eV_against_the_top_on_the_structures_mesh": 0.0, "parting_Si1–I4_Å": 3.24, "bonded": "Si to 2 Nb and 2 Si; H to 1 Nb; I to 1 Nb and 1 Si"}, "top": {"eV_against_the_top_on_the_structures_mesh": 0.0, "parting_Si1–I4_Å": 3.24, "bonded": "Si to 2 Nb and 2 Si; H to 1 Nb; I to 1 Nb and 1 Si"}, "after": {"eV_against_the_top_on_the_structures_mesh": -0.24, "parting_Si1–I4_Å": 3.76, "bonded": "Si to 2 Nb and 2 Si; H to 1 Nb; I to 1 Nb and 1 Si"}}, "at_the_top": {"bonds_to_the_slab_Å": {"Si1–Si(s)": [2.41, 2.65], "Si1–Nb(s)": [2.61, 2.73], "H3–Nb(s)": [1.93], "I4–Si(s)": [2.77], "I4–Nb(s)": [3.04]}, "own_bonds_Å": {"Si1–H2": 1.49, "Si1–H3": 1.72}, "bader_charge_e": -0.58, "bader_charges_e": {"Si1": 0.93, "H2": -0.61, "H3": -0.52, "I4": -0.38}, "work_function_eV": {"clean": 4.98, "with_it": 4.84}, "d_band_centre_of_the_bonded_atoms_when_clean_eV": 0.62, "largest_move_of_a_slab_atom_Å": 0.27, "wavenumbers_cm-1": "45 51 101 192 218 287 535 549 600 1052 1378 2126", "structure_Å": "Si1 0.00 0.00 0.93; H2 -0.23 0.02 2.41; H3 0.45 1.66 0.89; I4 2.95 -0.55 2.16; Nb(s) 0.56 1.61 -1.04; Nb(s) 1.89 -1.22 -0.61; Si(s) -1.94 0.55 -0.41; Si(s) -0.43 -2.43 -0.04; Si(s) 2.97 1.24 0.04"}}, "doubts": ["Some of these results are doubtful; see the notes after them."], "notes_on_the_results": {"doubts": ["SiH2I* is 0.26 eV higher in rev-vdW-DF2 in the lowest pose found with no bond past the usual limit.", "On a rigid slab the saddle has no imaginary mode, so its lowest one is left out of the rates."]}, "run_times": ["a search for a fragment's poses with the learned potential PET-MAD (91 atoms): 212 s on 16 vCPUs (AMD EPYC).", "a search for a step's saddles with the learned potential PET-MAD (91 atoms): 659 s on 16 vCPUs (AMD EPYC).", "rev-vdW-DF2 search for a saddle and its ends in our DFT code, with the learned potential PET-MAD choosing the steps, 5 runs (91 atoms): 167 to 2,363 s each on 16 vCPUs (AMD EPYC, Intel Xeon).", "rev-vdW-DF2 relaxation of a slab in our DFT code (87 atoms): 33 s on 16 vCPUs (AMD EPYC).", "rev-vdW-DF2 single point on a slab in our DFT code, with a search for lower electronic states, 3 runs (87 to 91 atoms): 16 to 226 s each on 16 vCPUs (AMD EPYC).", "r²SCAN+rVV10 single point on a slab in our DFT code, with a search for lower electronic states, 2 runs (87 to 91 atoms): 89 to 151 s each on 16 vCPUs (AMD EPYC).", "optB88-vdW single point on a slab in our DFT code, with a search for lower electronic states, 2 runs (87 to 91 atoms): 48 to 146 s each on 16 vCPUs (AMD EPYC, Intel Xeon).", "RPBE single point on a slab in our DFT code, with a search for lower electronic states, 2 runs (87 to 91 atoms): 24 to 293 s each on 16 vCPUs (AMD EPYC, Intel Xeon).", "searches for saddles and their ends with a learned potential, and not DFT (91 atoms): 21 s on one shared H100.", "rev-vdW-DF2 force constants of an adsorbate by finite differences in our DFT code (91 atoms): 434 s on 16 vCPUs (Intel Xeon)."]}